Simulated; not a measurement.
{"formula": "CaLa2Se4", "space_group": "I-42d", "property": "infrared spectrum", "method": {"name": "r²SCAN+rVV10, from the harmonic vibrations at Γ and the Born charges, with the response to a field in r²SCAN", "program": "dft", "known_error": "In our tests of r²SCAN on 200 measured infrared and Raman lines of 41 crystals, half of the frequencies were within 1.6% and nine in ten within 7%, soft ones worst, but no intensity was compared with a measurement."}, "notes": ["By symmetry, the optical modes are 4A1 + 5B1, seen in Raman spectra alone; 5B2 + 10E, seen in both Raman and infrared spectra; and 5A2, seen in neither.", "Only a few kinds of bond are examined in naming a mode's motion, so it may also stretch others.", "The lines are at their harmonic, transverse frequencies. Stability away from Γ wasn't calculated. Intensities are areas, averaged over directions and for a mole of the formula as it's written. A relative one has the largest as 100, and is null where symmetry forbids the line. Brackets give the direction of the field that is absorbed. Only the main shares of the kinetic energy are given.", "The remaining notes are on the crystal's structure and ground state.", "The gap in r²SCAN+rVV10 is typically 20 to 30% too narrow, by our tests."], "values": {"infrared_active_lines": 15, "strongest_line_cm-1": 126, "its_intensity_km_per_mol": 638, "total_intensity_km_per_mol": 2345, "highest_polar_longitudinal_frequency_cm-1": 230, "lines": [{"frequency_cm-1": 78, "symmetry": "A1", "relative_intensity": null, "raman_active": true, "kinetic_energy": "La 98%"}, {"frequency_cm-1": 78, "symmetry": "B2 (∥ c)", "relative_intensity": 4, "raman_active": true, "kinetic_energy": "La 56%, Ca 24%, Se 20%", "motion": "stretches Ca–Se and La–Se"}, {"frequency_cm-1": 79, "symmetry": "E (⊥ c)", "relative_intensity": 0, "raman_active": true, "kinetic_energy": "Se 47%, La 46%"}, {"frequency_cm-1": 79, "symmetry": "A2", "relative_intensity": null, "raman_active": false, "kinetic_energy": "La 55%, Se 45%"}, {"frequency_cm-1": 83, "symmetry": "B1", "relative_intensity": null, "raman_active": true, "kinetic_energy": "La 54%, Ca 43%", "motion": "stretches Ca–Se"}, {"frequency_cm-1": 87, "symmetry": "E (⊥ c)", "relative_intensity": 9, "raman_active": true, "kinetic_energy": "Se 74%, La 18%"}, {"frequency_cm-1": 102, "symmetry": "B2 (∥ c)", "relative_intensity": 10, "raman_active": true, "kinetic_energy": "Se 88%"}, {"frequency_cm-1": 103, "symmetry": "E (⊥ c)", "relative_intensity": 20, "raman_active": true, "kinetic_energy": "La 50%, Se 48%", "motion": "stretches La–Se"}, {"frequency_cm-1": 106, "symmetry": "A2", "relative_intensity": null, "raman_active": false, "kinetic_energy": "Se 55%, La 45%"}, {"frequency_cm-1": 110, "symmetry": "A1", "relative_intensity": null, "raman_active": true, "kinetic_energy": "Se 99%"}, {"frequency_cm-1": 112, "symmetry": "E (⊥ c)", "relative_intensity": 17, "raman_active": true, "kinetic_energy": "Se 75%, La 21%"}, {"frequency_cm-1": 116, "symmetry": "B1", "relative_intensity": null, "raman_active": true, "kinetic_energy": "Ca 53%, La 42%", "motion": "stretches Ca–Se"}, {"frequency_cm-1": 125, "symmetry": "A2", "relative_intensity": null, "raman_active": false, "kinetic_energy": "Se 62%, La 38%"}, {"frequency_cm-1": 126, "symmetry": "B2 (∥ c)", "relative_intensity": 100, "raman_active": true, "kinetic_energy": "Se 42%, La 32%, Ca 26%", "motion": "stretches La–Se and Ca–Se"}, {"frequency_cm-1": 133, "symmetry": "E (⊥ c)", "relative_intensity": 70, "raman_active": true, "kinetic_energy": "Se 66%, La 32%", "motion": "stretches La–Se"}, {"frequency_cm-1": 141, "symmetry": "B2 (∥ c)", "relative_intensity": 0, "raman_active": true, "kinetic_energy": "Se 84%"}, {"frequency_cm-1": 144, "symmetry": "E (⊥ c)", "relative_intensity": 19, "raman_active": true, "kinetic_energy": "La 48%, Se 45%", "motion": "stretches La–Se"}, {"frequency_cm-1": 144, "symmetry": "B1", "relative_intensity": null, "raman_active": true, "kinetic_energy": "Se 95%"}, {"frequency_cm-1": 150, "symmetry": "E (⊥ c)", "relative_intensity": 21, "raman_active": true, "kinetic_energy": "Se 81%, La 18%", "motion": "stretches La–Se"}, {"frequency_cm-1": 155, "symmetry": "A2", "relative_intensity": null, "raman_active": false, "kinetic_energy": "Se 76%, La 24%", "motion": "stretches La–Se"}, {"frequency_cm-1": 158, "symmetry": "B1", "relative_intensity": null, "raman_active": true, "kinetic_energy": "Se 98%"}, {"frequency_cm-1": 161, "symmetry": "A2", "relative_intensity": null, "raman_active": false, "kinetic_energy": "Se 62%, La 38%", "motion": "stretches La–Se"}, {"frequency_cm-1": 163, "symmetry": "A1", "relative_intensity": null, "raman_active": true, "kinetic_energy": "Se 99%"}, {"frequency_cm-1": 164, "symmetry": "B2 (∥ c)", "relative_intensity": 11, "raman_active": true, "kinetic_energy": "La 57%, Ca 26%, Se 16%", "motion": "stretches La–Se"}, {"frequency_cm-1": 165, "symmetry": "A1", "relative_intensity": null, "raman_active": true, "kinetic_energy": "Se 100%"}, {"frequency_cm-1": 173, "symmetry": "E (⊥ c)", "relative_intensity": 50, "raman_active": true, "kinetic_energy": "Se 63%, Ca 28%"}, {"frequency_cm-1": 179, "symmetry": "B1", "relative_intensity": null, "raman_active": true, "kinetic_energy": "Se 99%", "motion": "stretches La–Se"}, {"frequency_cm-1": 184, "symmetry": "E (⊥ c)", "relative_intensity": 15, "raman_active": true, "kinetic_energy": "Ca 52%, Se 43%", "motion": "stretches Ca–Se"}, {"frequency_cm-1": 189, "symmetry": "E (⊥ c)", "relative_intensity": 22, "raman_active": true, "kinetic_energy": "Ca 83%", "motion": "stretches Ca–Se"}]}, "structure": {"cell": {"a": 8.986, "c": 9.066}, "sites": [["Ca", "4a", 0, 0, 0], ["La", "8d", 0.3713, 0.25, 0.125], ["Se", "16e", 0.073, 0.18, 0.3025]], "relaxed_in": "r²SCAN+rVV10", "starting_structure": "a calculated one, made by putting other elements into a structure from the Materials Project or the Crystallography Open Database and relaxing it with the learned potential PET-OMat"}, "ground_state": {"method": "r²SCAN+rVV10", "program": "dft", "energy_above_hull_meV_per_atom": 6, "magnetic_order": "none"}, "notes_on_the_results": {"notes": ["The Born charges, as means over directions and each element's atoms, are 2.62 for Ca, 4.13 for La and −2.72 for Se."]}, "run_times": {"this_property": ["r²SCAN+rVV10 finite-difference Γ-point phonons with their ground state (14 atoms, 45 k-points): 3.1 min on 16 vCPUs (Intel Xeon).", "r²SCAN DFPT permittivity and Born charges with their ground state (14 atoms, 45 k-points, further k-points of its own for the field's response): 37 s on 16 vCPUs (AMD EPYC).", "Together these used 59 vCPU-minutes."]}}